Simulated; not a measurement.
{"material": "amorphous Y₄₇Zr₂₇La₁₉Si₇ oxynitride with 23% N", "family": "amorphous high-κ oxides", "design": {"base": "Y", "second": "Si", "second_percent": 7, "third": "Zr", "third_percent": 27, "fourth": "La", "fourth_percent": 19, "nitrogen": 23}, "nominal_atomic_percent": {"La": 7.61, "N": 13.79, "O": 46.17, "Si": 2.8, "Y": 18.82, "Zr": 10.81}, "method": "One cell of this glass, which learned potentials quenched from the melt and DFT then relaxed. One cell's values scatter about the glass's. Springs kept the hot anions from pairing. So fast a quench leaves more disorder than a real glass has, and the composition may really crystallise or unmix. VASP then calculated the cells in r²SCAN+rVV10 at one k-point, without spin. A cell counts as relaxed if no force is over 0.15 eV/Å. A learned potential proposes how the ions follow a strain or a field, and directions in which it slides are pinned. That can leave one cell's modulus a fifth too high. The moduli are Voigt's averages, an upper bound. Neighbours are counted within 1.32 times the cation's usual distance to its three nearest anions, and their means are over the cations. The mean bond length averages each kind of bond's median. The formation energy is from the elements' crystals and molecules, whose runs had their own cutoff and k-meshes, with no correction. The electrons' responses are plain r²SCAN's. The spectrum is of independent electrons on a finer mesh, with the empty bands raised by HSE06's shift. Tauc's line is fitted where α is 30,000 to 200,000 per cm, and no gap is given where it ends well below the cells' lowest transitions. The index is at 633 nm, from ε∞ in a finite field, with that spectrum's dispersion.", "check_against_measurements": {"summary": "Against measurements on dense films and bulk glasses of oxides and oxynitrides, this method's mean error, and its root-mean-square error in a change, were: density 1% low and 5% (45 cases); Young's modulus 18% low and 21% (29 cases); index 1% high and 3% (34 cases); dielectric constant κ 3% low and 37% (76 cases); Tauc gap 13% low and 23% (31 cases, and 1 with no value). Over amorphous materials of all sorts, they were 1% high and 2% for 50 bond lengths, and 1% high and 13% for 53 coordination numbers. No formation energy or thermal conductivity was compared.", "properties": {"density": {"bar": "met", "least_change_taken_as_resolved": "12%"}, "Young's modulus": {"bar": "missed, with an error in a change of 21% (23% among films), against a bar of 11% and 64% for predicting no change", "least_change_taken_as_resolved": "26%"}, "refractive index": {"bar": "missed, with an error in a change of 4.1% among films, against a bar of 3.5% and 19% for predicting no change", "least_change_taken_as_resolved": "7%"}, "dielectric constant κ": {"bar": "missed, with an error in a change of 37% (45% among films), against a bar of 15% and 90% for predicting no change", "least_change_taken_as_resolved": "57%"}, "Tauc gap": {"bar": "missed, with an error in a change of 23%, against a bar of 9% and 39% for predicting no change", "least_change_taken_as_resolved": "26%"}, "mean bond length": {"bar": "missed, with an error in a change of 2.7% among films, against a bar of 2% and 22% for predicting no change", "least_change_taken_as_resolved": "4%"}, "mean coordination number": {"bar": "missed, with an error in a change of 13% (15% among films), against a bar of 10% and 69% for predicting no change", "least_change_taken_as_resolved": "17%"}}}, "atoms_in_the_cell": {"La": 8, "N": 14, "O": 49, "Si": 3, "Y": 20, "Zr": 11}, "density_g_per_cm3": 5.238, "youngs_modulus_gpa": 100.478, "mean_coordination": 5.762, "mean_bond_length_angstrom": 2.268, "formation_energy_ev_per_atom": -3.213, "bulk_modulus_gpa": 100.438, "shear_modulus_gpa": 37.681, "failures": [], "structure_from_the_learned_potential": {"cubic_cell_side_angstrom": 11.635, "positions_angstrom": {"La": [[11.005, 9.287, 10.438], [10.718, 5.849, 1.48], [10.854, 1.58, 2.461], [11.281, 9.137, 2.89], [3.73, 2.849, 4.232], [4.78, 8.376, 7.587], [7.652, 4.129, 1.965], [1.474, 1.087, 9.15]], "N": [[10.598, 3.78, 5.683], [5.141, 1.478, 6.082], [7.824, 11.075, 5.567], [9.044, 1.114, 7.31], [7.073, 2.082, 0.661], [9.317, 5.214, 3.665], [8.935, 5.562, 7.784], [3.499, 10.956, 4.374], [9.153, 7.901, 9.708], [4.687, 4.783, 5.681], [9.014, 2.987, 9.512], [5.098, 11.252, 0.581], [7.928, 3.627, 5.836], [3.527, 6.337, 8.374]], "O": [[5.872, 2.85, 3.269], [0.776, 11.273, 2.233], [0.896, 6.502, 6.944], [10.689, 11.495, 4.341], [6.598, 6.004, 2.772], [3.404, 4.663, 2.815], [3.645, 0.849, 8.428], [9.296, 7.785, 1.897], [8.247, 11.12, 9.849], [1.404, 2.712, 10.977], [9.451, 10.364, 1.552], [7.479, 9.29, 7.885], [7.377, 9.124, 2.855], [11.295, 11.329, 9.337], [2.687, 11.429, 10.751], [2.847, 9.794, 7.362], [6.646, 0.252, 3.068], [5.964, 1.414, 9.334], [4.822, 4.2, 11.202], [10.393, 3.594, 1.302], [5.485, 10.073, 9.374], [3.475, 7.498, 5.553], [2.613, 5.761, 10.902], [1.667, 0.72, 6.476], [2.807, 6.999, 2.953], [5.051, 8.473, 3.525], [2.514, 3.66, 7.286], [11.363, 2.519, 8.256], [7.934, 5.083, 11.313], [1.151, 9.271, 4.71], [1.713, 4.942, 4.684], [3.542, 1.889, 1.749], [10.515, 9.593, 7.104], [9.912, 7.759, 5.082], [8.978, 2.509, 3.656], [4.52, 7.513, 0.013], [3.077, 9.321, 1.842], [6.185, 7.25, 9.398], [10.053, 1.113, 11.507], [1.121, 2.095, 3.997], [7.025, 7.21, 5.852], [0.861, 8.168, 9.23], [7.454, 9.259, 0.314], [5.839, 4.422, 8.691], [0.398, 6.593, 3.307], [0.335, 8.202, 0.742], [11.006, 5.422, 10.423], [1.382, 5.196, 1.587], [5.339, 10.304, 6.494]], "Si": [[8.419, 9.116, 1.635], [1.898, 5.599, 3.136], [9.21, 3.837, 4.67]], "Y": [[8.115, 7.119, 3.913], [5.31, 9.055, 1.321], [1.282, 11.603, 4.441], [6.861, 3.244, 10.35], [8.156, 0.164, 0.313], [0.976, 8.77, 7.022], [4.592, 2.781, 7.779], [2.734, 11.44, 1.252], [11.17, 5.937, 5.187], [2.392, 7.401, 0.767], [6.721, 5.242, 6.802], [10.886, 3.19, 10.877], [8.956, 7.907, 7.124], [6.892, 11.439, 7.683], [7.114, 1.711, 4.858], [0.838, 2.79, 6.17], [1.261, 6.087, 9.179], [4.809, 6.193, 3.869], [6.132, 10.272, 4.412], [2.894, 3.79, 0.575]], "Zr": [[4.638, 5.954, 10.127], [9.655, 0.903, 9.237], [3.107, 8.943, 4.008], [3.697, 11.523, 6.474], [9.083, 5.823, 9.795], [7.354, 8.844, 9.816], [2.998, 5.607, 6.502], [4.669, 11.63, 10.199], [9.701, 11.196, 6.058], [9.395, 3.39, 7.449], [5.597, 1.346, 1.783]]}}, "structure_relaxed_by_dft": {"cubic_cell_side_angstrom": 11.626, "positions_angstrom": {"La": [[10.997, 9.301, 10.425], [10.706, 5.85, 1.466], [10.838, 1.581, 2.468], [11.268, 9.14, 2.884], [3.718, 2.848, 4.226], [4.81, 8.361, 7.57], [7.642, 4.121, 1.966], [1.494, 1.106, 9.139]], "N": [[10.585, 3.769, 5.67], [5.136, 1.479, 6.066], [7.841, 11.036, 5.566], [9.01, 1.106, 7.309], [7.069, 2.079, 0.662], [9.314, 5.218, 3.662], [8.942, 5.57, 7.763], [3.499, 10.963, 4.361], [9.151, 7.879, 9.706], [4.685, 4.787, 5.692], [9.003, 2.993, 9.495], [5.104, 11.24, 0.588], [7.908, 3.633, 5.829], [3.521, 6.333, 8.369]], "O": [[5.867, 2.85, 3.269], [0.767, 11.262, 2.228], [0.878, 6.485, 6.948], [10.688, 11.513, 4.351], [6.584, 6.007, 2.765], [3.4, 4.669, 2.806], [3.666, 0.849, 8.415], [9.285, 7.772, 1.894], [8.261, 11.094, 9.829], [1.414, 2.707, 10.981], [9.44, 10.357, 1.547], [7.46, 9.261, 7.881], [7.364, 9.109, 2.845], [11.303, 11.341, 9.326], [2.689, 11.422, 10.744], [2.861, 9.786, 7.369], [6.626, 0.246, 3.083], [5.982, 1.402, 9.331], [4.798, 4.16, 11.162], [10.386, 3.59, 1.302], [5.495, 10.049, 9.376], [3.452, 7.489, 5.559], [2.605, 5.756, 10.889], [1.675, 0.723, 6.465], [2.806, 7.008, 2.943], [5.043, 8.464, 3.536], [2.524, 3.639, 7.251], [11.35, 2.526, 8.266], [7.941, 5.063, 11.322], [1.147, 9.272, 4.705], [1.715, 4.95, 4.676], [3.536, 1.889, 1.767], [10.523, 9.577, 7.111], [9.901, 7.775, 5.06], [8.954, 2.511, 3.651], [4.513, 7.504, 0.009], [3.066, 9.322, 1.844], [6.189, 7.207, 9.38], [10.03, 1.113, 11.484], [1.137, 2.099, 3.985], [6.997, 7.218, 5.84], [0.867, 8.159, 9.233], [7.443, 9.243, 0.306], [5.857, 4.409, 8.679], [0.397, 6.603, 3.3], [0.323, 8.212, 0.75], [10.984, 5.413, 10.443], [1.378, 5.207, 1.578], [5.351, 10.301, 6.49]], "Si": [[8.409, 9.104, 1.625], [1.891, 5.611, 3.129], [9.193, 3.842, 4.666]], "Y": [[8.099, 7.118, 3.904], [5.302, 9.034, 1.33], [1.29, 11.597, 4.435], [6.845, 3.24, 10.342], [8.131, 0.148, 0.303], [0.996, 8.76, 7.03], [4.599, 2.791, 7.763], [2.729, 11.445, 1.251], [11.154, 5.946, 5.175], [2.377, 7.408, 0.753], [6.709, 5.251, 6.801], [10.88, 3.178, 10.872], [8.946, 7.91, 7.106], [6.908, 11.42, 7.7], [7.113, 1.7, 4.857], [0.827, 2.789, 6.16], [1.242, 6.075, 9.183], [4.802, 6.19, 3.868], [6.147, 10.245, 4.413], [2.889, 3.792, 0.588]], "Zr": [[4.629, 5.942, 10.118], [9.653, 0.918, 9.227], [3.1, 8.937, 3.999], [3.706, 11.506, 6.469], [9.066, 5.812, 9.786], [7.337, 8.816, 9.816], [2.986, 5.605, 6.503], [4.669, 11.612, 10.188], [9.71, 11.183, 6.066], [9.376, 3.398, 7.44], [5.592, 1.347, 1.792]]}}, "run_times": ["melt and quench on the learned potential PET-MAD-S 1.6 (with VASP's single points, to correct its pressure), 6 runs (95 to 105 atoms): 6,004 to 8,937 s each on 4 vCPUs (AMD EPYC).", "r²SCAN+rVV10 relaxation in VASP, 6 runs (95 to 105 atoms): 528 to 2,067 s each on 16 vCPUs (AMD EPYC, Intel Xeon).", "r²SCAN response to a field in VASP, 4 runs (95 to 102 atoms): 2,080 to 4,826 s each on 16 vCPUs (AMD EPYC, Intel Xeon).", "r²SCAN+rVV10 force constants in VASP, 4 runs (95 to 102 atoms): 751 to 926 s each on 16 vCPUs (AMD EPYC).", "r²SCAN+rVV10 elastic constants in VASP, 5 runs (95 to 105 atoms): 896 to 1,718 s each on 16 vCPUs (AMD EPYC, Intel Xeon).", "HSE06 levels in VASP, 4 runs (95 to 102 atoms): 331 to 555 s each on 16 vCPUs (AMD EPYC, Intel Xeon).", "r²SCAN optical spectrum in VASP, 4 runs (95 to 102 atoms): 932 to 1,471 s each on 16 vCPUs (AMD EPYC, Intel Xeon).", "r²SCAN+rVV10 elastic constants in VASP, with no result: 2,060 s on 16 vCPUs (AMD EPYC)."]}